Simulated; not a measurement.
{"step": "(Cp)* → CHCHCHCHCH*", "abbreviations": {"Cp": "cyclopentadienyl, C5H5"}, "face": "Cu(111)", "about": "Part of a network of reactions for the thermal atomic layer deposition of Cu on itself. The slab was cut from the crystal at rev-vdW-DF2's lattice (a = 3.608 Å), and is 6.2 Å thick, with its lowest 50% of atoms held. In rev-vdW-DF2's tests of this slab with Cl, CO and an adatom, a finer k-mesh than the energies' moved an energy of adsorption by up to 0.02 eV (1.4%), a wider cell (where the site was the same) by 0.03 eV (2.2%), and more held layers by 0.04 eV (3.0%), where the percentages are of those energies' mean size.", "method": "Plane-wave PAW DFT in our DFT code. rev-vdW-DF2 made the structures and vibrations, from starts that learned potentials proposed, and r²SCAN+rVV10, optB88-vdW and RPBE are single points on those structures. optB88-vdW is close kin to rev-vdW-DF2, so their agreement shows little, and RPBE has no dispersion, so it binds large fragments too weakly. A star marks what is adsorbed. Each fragment is alone in its cell on a clean face, where a film that grows is crowded and rough. Energies are electronic, with no zero-point energy unless they say so. The slab is Cu64, with its lowest 32 atoms held, in a cell of 0.90 nm² by 22.5 Å, with a dipole correction. Its k-mesh is 2×2 shifted for structures and 4×4 shifted for energies, which are extrapolated from a Gaussian smearing of 0.2 eV. Each energy had a search for lower electronic states. rev-vdW-DF2's also tested for a magnet, and the other methods have spin only where it found one. Wavenumbers are with the slab held still, so by the reduced mass the stretch of a bond to one of its atoms is too low, by up to about half where that atom is much the lighter. Reactants and products are each at their lowest found, and apart, from runs that aren't among those timed here. Atoms count as bonded within 1.22 times the sum of their covalent radii plus 0.1 Å, and hollows of different stacking aren't told apart.", "search": "The learned potential PET-MAD began 18 scans and 40 guesses with the bonds half made, and refined the lowest, which it also tried at 24 other places. Another learned potential climbed from 32 copies of the lowest tops. DFT tried 3 of the lowest paths, and a lower one may exist. Moves between sites and conformers are taken to be faster than the step. One calculator jumped between all these structures, which is the likely cause of any warning on its trajectory's energy.", "known_errors": ["Against 15 barriers of small molecules on Ru, Rh, Ir and NiAl, derived from measurements (three are those of functionals that match molecular beams, one of them RPBE), the mean absolute error was 0.41 eV (46% of the mean size) in rev-vdW-DF2, 0.50 (55%) in r²SCAN+rVV10, 0.35 (39%) in optB88-vdW and 0.16 (18%) in RPBE. On average rev-vdW-DF2 put the 7 from the gas 0.56 eV (77%) too low, the 5 splittings on the surface 0.29 eV (31%) too low and the 3 recombinations 0.28 eV (22%) too high. In rev-vdW-DF2, 29 differences between them of over 0.2 eV (0.87 on average) were 58% off, and 86% had the right sign. So rev-vdW-DF2 missed our pass mark (0.2 eV and 25%, with differences under 50% off and 85% right in sign). RPBE met it. Trends between faces are barely tested. No measured case had a halogen, a precursor or a large ligand, or was on Mo or a silicide.", "A random 162 steps were searched again on PET-MAD alone, about three times as hard and from another seed. In rev-vdW-DF2 its top was over 0.1 eV lower (about 14% of a typical barrier) in 24, and that much higher in 11. Only 10 of the lower ones were converged saddles that lead to the products, and those were at most 0.5 eV lower.", "As a test of the program alone, VASP made r²SCAN+rVV10 single points on the same structures for 1099 steps of smaller fragments without spin. Its barriers differed from our DFT code's by a mean 0.004 eV (0.6% of their mean size), and by at most 0.03."], "outcome": "The top is a saddle that was converged on DFT's forces, with a negative curvature along its mode. DFT relaxations from its two sides gave the structures before and after it. Those could stop at 0.05 eV/Å, so either may be a shelf and no true minimum.", "top_above_the_reactants_eV": {"rev-vdW-DF2": 1.93, "r²SCAN+rVV10": 1.86, "optB88-vdW": 2.01, "RPBE": 2.07, "range": "0.21 eV, 11% of their mean size (0.15 eV without RPBE)"}, "reaction_energy_eV": {"rev-vdW-DF2": 1.5, "r²SCAN+rVV10": 1.31, "optB88-vdW": 1.56, "RPBE": 1.61, "range": "0.30 eV, 20% of their mean size (0.25 eV without RPBE)", "signs": "agree"}, "rates": {"about": "By transition-state theory, at kT/h over the highest in free energy of the top and the two sides, with no tunnelling, diffusion or count of equivalent paths. Where two fragments meet, a constant is per site, and is to be multiplied by both coverages. The adsorbate's atoms vibrate harmonically on a rigid slab, with imaginary modes and those under 50 cm⁻¹ raised to that, which understates the entropy of what is loosely bound.", "°C": [200, 300, 400], "forward": {"rev-vdW-DF2_zero_point_change_to_the_top_eV": -0.12, "rev-vdW-DF2_prefactor_over_the_top_at_300_°C_per_s": "8.4e+11", "log10_rate_constant_per_s": {"rev-vdW-DF2": [-7.5, -4.0, -1.6], "r²SCAN+rVV10": [-6.7, -3.4, -1.1], "optB88-vdW": [-8.3, -4.7, -2.2], "RPBE": [-9.0, -5.3, -2.7], "range": [2.3, 1.9, 1.6], "range_without_RPBE": [1.6, 1.3, 1.1]}}, "backward": {"rev-vdW-DF2_zero_point_change_to_the_top_eV": -0.01, "rev-vdW-DF2_prefactor_over_the_top_at_300_°C_per_s": "7.6e+12", "log10_rate_constant_per_s": {"rev-vdW-DF2": [8.4, 9.2, 9.8], "r²SCAN+rVV10": [7.2, 8.2, 8.9], "optB88-vdW": [8.2, 9.1, 9.7], "RPBE": [8.1, 8.9, 9.5], "range": [1.2, 1.0, 0.9], "range_without_RPBE": [1.2, 1.0, 0.9]}}}, "in_rev-vdW-DF2": {"apart": {"(Cp)*": "C to 1 Cu (×3)", "CHCHCHCHCH*": "C to 3 Cu (×2); C to 1 Cu (×3); H to 1 Cu"}, "along_the_path": {"before": {"eV_against_the_top_on_the_structures_mesh": -1.95, "parting_C7–C9_Å": 1.42, "bonded": "C to 1 Cu (×3)"}, "top": {"eV_against_the_top_on_the_structures_mesh": 0.0, "parting_C7–C9_Å": 2.4, "bonded": "C to 1 Cu (×3); C to 2 Cu; C to 3 Cu"}, "after": {"eV_against_the_top_on_the_structures_mesh": -0.17, "parting_C7–C9_Å": 2.94, "bonded": "C to 1 Cu (×2); C to 3 Cu (×2)"}}, "at_the_top": {"bonds_to_the_slab_Å": {"C1–Cu(s)": [2.13], "C3–Cu(s)": [2.22], "C5–Cu(s)": [2.21], "C7–Cu(s)": [1.97, 2.06], "C9–Cu(s)": [1.96, 2.19, 2.3]}, "own_bonds_Å": {"C1–C3": 1.44, "C3–C5": 1.42, "C5–C7": 1.44, "C1–C9": 1.41}, "bader_charge_e": -0.66, "bader_charges_e": {"C1": -0.09, "C3": -0.1, "C5": -0.09, "C7": -0.31, "C9": -0.34}, "work_function_eV": {"clean": 5.02, "with_it": 4.1}, "d_band_centre_of_the_bonded_atoms_when_clean_eV": -2.44, "largest_move_of_a_slab_atom_Å": 0.24, "wavenumbers_cm-1": "181i 84 145 211 227 329 391 474 477 529 590 664 723 752 789 870 948 977 1057 1060 1137 1173 1315 1356 1384 2924 2999 3028 3032 3085", "structure_Å": "C1 0.00 0.00 2.11; H2 0.73 -0.52 2.74; C3 -1.37 -0.47 2.15; H4 -1.60 -1.45 2.55; C5 -2.36 0.54 2.09; H6 -3.33 0.33 2.56; C7 -2.05 1.88 1.68; H8 -2.24 2.70 2.38; C9 0.28 1.29 1.62; H10 1.06 1.87 2.14; Cu(s) 0.54 -0.23 0.07; Cu(s) -2.13 -0.32 0.07; Cu(s) -3.32 2.03 0.07; Cu(s) -0.78 2.13 0.19; Cu(s) 1.78 2.00 0.02"}}, "run_times": ["a search for a fragment's poses with the learned potential PET-MAD (74 atoms): 394 s on 16 vCPUs (Intel Xeon).", "a search for a step's saddles with the learned potential PET-MAD (74 atoms): 653 s on 16 vCPUs (AMD EPYC).", "rev-vdW-DF2 search for a saddle and its ends in our DFT code, with the learned potential PET-MAD choosing the steps (74 atoms): 1,164 s on 16 vCPUs (Intel Xeon).", "rev-vdW-DF2 relaxation of a slab in our DFT code (64 atoms): 33 s on 16 vCPUs (AMD EPYC).", "rev-vdW-DF2 single point on a slab in our DFT code, with a search for lower electronic states, 3 runs (64 to 74 atoms): 61 to 359 s each on 16 vCPUs (AMD EPYC, Intel Xeon).", "r²SCAN+rVV10 single point on a slab in our DFT code, with a search for lower electronic states, 2 runs (64 to 74 atoms): 156 to 263 s each on 16 vCPUs (AMD EPYC).", "optB88-vdW single point on a slab in our DFT code, with a search for lower electronic states, 2 runs (64 to 74 atoms): 51 to 89 s each on 16 vCPUs (AMD EPYC).", "RPBE single point on a slab in our DFT code, with a search for lower electronic states, 2 runs (64 to 74 atoms): 42 to 53 s each on 16 vCPUs (AMD EPYC).", "searches for saddles and their ends with a learned potential, and not DFT (74 atoms): 11 s on one shared H100.", "rev-vdW-DF2 force constants of an adsorbate by finite differences in our DFT code, 2 runs (74 atoms): 385 to 476 s each on 16 vCPUs (AMD EPYC)."]}